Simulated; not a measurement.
{"series": "Wet etching of Si(SiH₃)₃–H, with 4 further water molecules", "what_changes": "the etchant", "about": "These values are gathered from the members' own records, and the series may have further members that aren't given here. A pair of members is compared in the methods that have both. The methods disagree on it if two put it in opposite orders, each by more than any stated margin, and it's otherwise too close to tell if one is within that margin. Signs are counted likewise. A percentage is null where the mean size is within the margin. Agreement between methods doesn't show that they're right.", "quantities": [{"quantity": "the free-energy barrier at 25 °C, in kJ/mol, as the largest rise from the separate reactants, their complex or an intermediate", "methods_and_checks": ["Each cluster is a free molecule, whose name gives the bond that breaks after a dash, or as atoms 1 and 2 of its SMILES, and one step's rate isn't a film's etch rate. The functionals' values are def2-TZVPD single points by PySCF 2.15.1, in SMD water unless another continuum is named, on B3LYP-D4's structures, which a learned potential proposed, and with B3LYP-D4's vibrations. Any CCSD(T) is Psi4 1.11's DLPNO, with MP2's correction to the basis limit and ωB97M-V's solvation. The separate reactants are the cluster alone, and the etchant with its waters, each at 1 mol/L but for water, which is pure. Every method's barrier is along the path whose top is the lowest found by ωB97M-V, though it may start from a minimum beside that path, and every method's highest free energy is on that same path, which needn't be the lowest by the other methods. These calculations missed their check against measurements. ωB97M-V's barriers are 13 kJ/mol (17%) off on average for molecules in water, and order 49 of 53 clearly different pairs rightly, but its differences are about as far off as the measured ones are large. Against films' etch rates it's 27 kJ/mol (30%) off for Si, Ge and their compounds, and 44 (54%) too low for metals' oxides. It orders only 24 of 35 clear pairs of films rightly, and wrongly makes nitride faster than silica in dilute HF, and Ge slower than Si in H₂O₂.", {"for": ["OH⁻"], "about": "Water's own path also runs in such a bath, so a barrier above water's doesn't mean that this etchant slows the step."}, {"for": ["H₂O₂, as an oxidant", "HO₂⁻, as an oxidant"], "about": "In our oxidations by peroxides, ωB97M-V is on average 14 kJ/mol (about 12% of the barrier) above CCSD(T) at 100 highest saddles whose O–O is over 1.7 Å, by up to 49, but on average level with it at 292 shorter ones. So a barrier with a long O–O is probably too high, and its choice between two mechanisms with unlike O–O lengths is unreliable."}, {"for": ["H₂O₂, as an oxidant", "HO₂⁻, as an oxidant"], "about": "The products' complex is the lowest oxidised form that was found, which may lie further steps beyond the last saddle."}], "members": [{"member": "water", "note": "Associative.", "ωB97M-V": 127.8, "PBE0-D3(BJ)": 119.1, "r²SCAN-D4": 111.1, "LC-ωPBE-D3(BJ)": 127.3, "ωB97M-V in C-PCM": 141.4}, {"member": "OH⁻", "note": "Associative.", "ωB97M-V": 82.4, "PBE0-D3(BJ)": 74.3, "r²SCAN-D4": 70.1, "LC-ωPBE-D3(BJ)": 85.2, "CCSD(T)": 97.0, "ωB97M-V in C-PCM": 78.7}, {"member": "HF", "note": "Associative. Its record lists a doubt.", "ωB97M-V": 92.5, "PBE0-D3(BJ)": 89.0, "r²SCAN-D4": 85.7, "LC-ωPBE-D3(BJ)": 96.9, "CCSD(T)": 106.6, "ωB97M-V in C-PCM": 103.3}, {"member": "F⁻", "note": "Associative.", "ωB97M-V": 138.8, "PBE0-D3(BJ)": 137.7, "r²SCAN-D4": 129.3, "LC-ωPBE-D3(BJ)": 144.0, "CCSD(T)": 150.0, "ωB97M-V in C-PCM": 141.7}, {"member": "HF₂⁻", "note": "Associative.", "ωB97M-V": 95.8, "PBE0-D3(BJ)": 95.0, "r²SCAN-D4": 86.8, "LC-ωPBE-D3(BJ)": 97.6, "ωB97M-V in C-PCM": 103.3}, {"member": "H₂O₂, as an oxidant", "note": "Oxidation in several steps.", "ωB97M-V": 145.9, "PBE0-D3(BJ)": 131.2, "r²SCAN-D4": 102.9, "LC-ωPBE-D3(BJ)": 165.7, "ωB97M-V in C-PCM": 148.5}, {"member": "HO₂⁻, as an oxidant", "note": "Oxidation in several steps.", "ωB97M-V": 115.7, "PBE0-D3(BJ)": 96.4, "r²SCAN-D4": 65.7, "LC-ωPBE-D3(BJ)": 143.7, "ωB97M-V in C-PCM": 107.3}], "agreement": {"margin": 4.0, "all methods": {"on_each_member's_sign": {"agree": 7, "disagree": 0}, "on_each_pair's_order": {"agree": 12, "disagree": 6, "too_close_to_tell": 3}}, "PBE0-D3(BJ) against ωB97M-V": {"on_each_member's_sign": {"agree": 7, "disagree": 0}, "on_each_pair's_order": {"agree": 18, "disagree": 1, "too_close_to_tell": 2}, "mean_difference": -8.03, "mean_absolute_difference_as_percent_of_the_mean_size": 7.0, "mean_absolute_difference_in_changes_between_members_as_percent_of_their_mean_size": 27.9}, "r²SCAN-D4 against ωB97M-V": {"on_each_member's_sign": {"agree": 7, "disagree": 0}, "on_each_pair's_order": {"agree": 15, "disagree": 5, "too_close_to_tell": 1}, "mean_difference": -21.0, "mean_absolute_difference_as_percent_of_the_mean_size": 18.4, "mean_absolute_difference_in_changes_between_members_as_percent_of_their_mean_size": 65.0}, "LC-ωPBE-D3(BJ) against ωB97M-V": {"on_each_member's_sign": {"agree": 7, "disagree": 0}, "on_each_pair's_order": {"agree": 18, "disagree": 1, "too_close_to_tell": 2}, "mean_difference": 8.79, "mean_absolute_difference_as_percent_of_the_mean_size": 7.8, "mean_absolute_difference_in_changes_between_members_as_percent_of_their_mean_size": 39.3}, "ωB97M-V in C-PCM against ωB97M-V": {"on_each_member's_sign": {"agree": 7, "disagree": 0}, "on_each_pair's_order": {"agree": 17, "disagree": 0, "too_close_to_tell": 4}, "mean_difference": 3.61, "mean_absolute_difference_as_percent_of_the_mean_size": 6.2, "mean_absolute_difference_in_changes_between_members_as_percent_of_their_mean_size": 31.7}, "CCSD(T) against ωB97M-V": {"on_each_member's_sign": {"agree": 3, "disagree": 0}, "on_each_pair's_order": {"agree": 3, "disagree": 0}, "mean_difference": 13.3, "mean_absolute_difference_as_percent_of_the_mean_size": 12.7, "mean_absolute_difference_in_changes_between_members_as_percent_of_their_mean_size": 6.0}}}, {"quantity": "the path's highest free energy above the separate reactants at 25 °C, in kJ/mol", "methods_and_checks": ["Each cluster is a free molecule, whose name gives the bond that breaks after a dash, or as atoms 1 and 2 of its SMILES, and one step's rate isn't a film's etch rate. The functionals' values are def2-TZVPD single points by PySCF 2.15.1, in SMD water unless another continuum is named, on B3LYP-D4's structures, which a learned potential proposed, and with B3LYP-D4's vibrations. Any CCSD(T) is Psi4 1.11's DLPNO, with MP2's correction to the basis limit and ωB97M-V's solvation. The separate reactants are the cluster alone, and the etchant with its waters, each at 1 mol/L but for water, which is pure. Every method's barrier is along the path whose top is the lowest found by ωB97M-V, though it may start from a minimum beside that path, and every method's highest free energy is on that same path, which needn't be the lowest by the other methods. These calculations missed their check against measurements. ωB97M-V's barriers are 13 kJ/mol (17%) off on average for molecules in water, and order 49 of 53 clearly different pairs rightly, but its differences are about as far off as the measured ones are large. Against films' etch rates it's 27 kJ/mol (30%) off for Si, Ge and their compounds, and 44 (54%) too low for metals' oxides. It orders only 24 of 35 clear pairs of films rightly, and wrongly makes nitride faster than silica in dilute HF, and Ge slower than Si in H₂O₂.", {"for": ["OH⁻"], "about": "Water's own path also runs in such a bath, so a barrier above water's doesn't mean that this etchant slows the step."}, {"for": ["H₂O₂, as an oxidant", "HO₂⁻, as an oxidant"], "about": "In our oxidations by peroxides, ωB97M-V is on average 14 kJ/mol (about 12% of the barrier) above CCSD(T) at 100 highest saddles whose O–O is over 1.7 Å, by up to 49, but on average level with it at 292 shorter ones. So a barrier with a long O–O is probably too high, and its choice between two mechanisms with unlike O–O lengths is unreliable."}, {"for": ["H₂O₂, as an oxidant", "HO₂⁻, as an oxidant"], "about": "The products' complex is the lowest oxidised form that was found, which may lie further steps beyond the last saddle."}], "members": [{"member": "water", "ωB97M-V": 127.8, "PBE0-D3(BJ)": 119.1, "r²SCAN-D4": 111.1, "LC-ωPBE-D3(BJ)": 127.3, "ωB97M-V in C-PCM": 141.4}, {"member": "OH⁻", "ωB97M-V": 82.4, "PBE0-D3(BJ)": 74.3, "r²SCAN-D4": 70.1, "LC-ωPBE-D3(BJ)": 85.2, "CCSD(T)": 97.0, "ωB97M-V in C-PCM": 78.7}, {"member": "HF", "ωB97M-V": 92.5, "PBE0-D3(BJ)": 89.0, "r²SCAN-D4": 85.7, "LC-ωPBE-D3(BJ)": 96.9, "CCSD(T)": 106.6, "ωB97M-V in C-PCM": 103.3}, {"member": "F⁻", "ωB97M-V": 138.8, "PBE0-D3(BJ)": 137.7, "r²SCAN-D4": 129.3, "LC-ωPBE-D3(BJ)": 144.0, "CCSD(T)": 150.0, "ωB97M-V in C-PCM": 141.7}, {"member": "HF₂⁻", "ωB97M-V": 95.8, "PBE0-D3(BJ)": 95.0, "r²SCAN-D4": 86.8, "LC-ωPBE-D3(BJ)": 97.6, "ωB97M-V in C-PCM": 103.3}, {"member": "H₂O₂, as an oxidant", "ωB97M-V": 145.9, "PBE0-D3(BJ)": 131.2, "r²SCAN-D4": 102.9, "LC-ωPBE-D3(BJ)": 165.7, "ωB97M-V in C-PCM": 148.5}, {"member": "HO₂⁻, as an oxidant", "ωB97M-V": 115.7, "PBE0-D3(BJ)": 96.4, "r²SCAN-D4": 65.7, "LC-ωPBE-D3(BJ)": 143.7, "ωB97M-V in C-PCM": 107.3}], "agreement": {"margin": 4.0, "all methods": {"on_each_member's_sign": {"agree": 7, "disagree": 0}, "on_each_pair's_order": {"agree": 12, "disagree": 6, "too_close_to_tell": 3}}, "PBE0-D3(BJ) against ωB97M-V": {"on_each_member's_sign": {"agree": 7, "disagree": 0}, "on_each_pair's_order": {"agree": 18, "disagree": 1, "too_close_to_tell": 2}, "mean_difference": -8.03, "mean_absolute_difference_as_percent_of_the_mean_size": 7.0, "mean_absolute_difference_in_changes_between_members_as_percent_of_their_mean_size": 27.9}, "r²SCAN-D4 against ωB97M-V": {"on_each_member's_sign": {"agree": 7, "disagree": 0}, "on_each_pair's_order": {"agree": 15, "disagree": 5, "too_close_to_tell": 1}, "mean_difference": -21.0, "mean_absolute_difference_as_percent_of_the_mean_size": 18.4, "mean_absolute_difference_in_changes_between_members_as_percent_of_their_mean_size": 65.0}, "LC-ωPBE-D3(BJ) against ωB97M-V": {"on_each_member's_sign": {"agree": 7, "disagree": 0}, "on_each_pair's_order": {"agree": 18, "disagree": 1, "too_close_to_tell": 2}, "mean_difference": 8.79, "mean_absolute_difference_as_percent_of_the_mean_size": 7.8, "mean_absolute_difference_in_changes_between_members_as_percent_of_their_mean_size": 39.3}, "ωB97M-V in C-PCM against ωB97M-V": {"on_each_member's_sign": {"agree": 7, "disagree": 0}, "on_each_pair's_order": {"agree": 17, "disagree": 0, "too_close_to_tell": 4}, "mean_difference": 3.61, "mean_absolute_difference_as_percent_of_the_mean_size": 6.2, "mean_absolute_difference_in_changes_between_members_as_percent_of_their_mean_size": 31.7}, "CCSD(T) against ωB97M-V": {"on_each_member's_sign": {"agree": 3, "disagree": 0}, "on_each_pair's_order": {"agree": 3, "disagree": 0}, "mean_difference": 13.3, "mean_absolute_difference_as_percent_of_the_mean_size": 12.7, "mean_absolute_difference_in_changes_between_members_as_percent_of_their_mean_size": 6.0}}}, {"quantity": "the free energy of the whole reaction with the neutral reagent, between separate molecules with no explicit water at 25 °C, in kJ/mol", "methods_and_checks": ["Each cluster is a free molecule, whose name gives the bond that breaks after a dash, or as atoms 1 and 2 of its SMILES, and one step's rate isn't a film's etch rate. The functionals' values are def2-TZVPD single points by PySCF 2.15.1, in SMD water unless another continuum is named, on B3LYP-D4's structures, which a learned potential proposed, and with B3LYP-D4's vibrations. Any CCSD(T) is Psi4 1.11's DLPNO, with MP2's correction to the basis limit and ωB97M-V's solvation. The separate reactants are the cluster alone, and the etchant with its waters, each at 1 mol/L but for water, which is pure.", "Against eight measured equilibria, ωB97M-V's net reactions are 28 kJ/mol (109%) too favourable for the four in which HF replaces a borate's OH, and 6 (47%) off on average for the rest.", {"for": ["HF"], "about": "Against the NBS tables (Wagman et al., J. Phys. Chem. Ref. Data 11, Suppl. 2, 1982), ωB97M-V in SMD hydrates a lone HF 14 kJ/mol (43%) too weakly, and a water 4 kJ/mol (16%) too strongly, which by itself makes the side with HF too high."}], "members": [{"member": "water", "ωB97M-V": -34.3, "PBE0-D3(BJ)": -27.4, "r²SCAN-D4": -38.5, "LC-ωPBE-D3(BJ)": -30.3, "CCSD(T)": -31.4, "ωB97M-V in C-PCM": -41.6}, {"member": "HF", "ωB97M-V": -65.8, "PBE0-D3(BJ)": -56.1, "r²SCAN-D4": -70.6, "LC-ωPBE-D3(BJ)": -60.0, "CCSD(T)": -62.2, "ωB97M-V in C-PCM": -70.2}, {"member": "H₂O₂, as an oxidant", "ωB97M-V": -391.8, "PBE0-D3(BJ)": -385.7, "r²SCAN-D4": -387.7, "LC-ωPBE-D3(BJ)": -392.3, "CCSD(T)": -401.8, "ωB97M-V in C-PCM": -389.2}], "agreement": {"margin": 4.0, "all methods": {"on_each_member's_sign": {"agree": 3, "disagree": 0}, "on_each_pair's_order": {"agree": 3, "disagree": 0}}, "PBE0-D3(BJ) against ωB97M-V": {"on_each_member's_sign": {"agree": 3, "disagree": 0}, "on_each_pair's_order": {"agree": 3, "disagree": 0}, "mean_difference": 7.57, "mean_absolute_difference_as_percent_of_the_mean_size": 4.6, "mean_absolute_difference_in_changes_between_members_as_percent_of_their_mean_size": 1.0}, "r²SCAN-D4 against ωB97M-V": {"on_each_member's_sign": {"agree": 3, "disagree": 0}, "on_each_pair's_order": {"agree": 3, "disagree": 0}, "mean_difference": -1.63, "mean_absolute_difference_as_percent_of_the_mean_size": 2.7, "mean_absolute_difference_in_changes_between_members_as_percent_of_their_mean_size": 2.5}, "LC-ωPBE-D3(BJ) against ωB97M-V": {"on_each_member's_sign": {"agree": 3, "disagree": 0}, "on_each_pair's_order": {"agree": 3, "disagree": 0}, "mean_difference": 3.1, "mean_absolute_difference_as_percent_of_the_mean_size": 2.1, "mean_absolute_difference_in_changes_between_members_as_percent_of_their_mean_size": 1.8}, "CCSD(T) against ωB97M-V": {"on_each_member's_sign": {"agree": 3, "disagree": 0}, "on_each_pair's_order": {"agree": 3, "disagree": 0}, "mean_difference": -1.17, "mean_absolute_difference_as_percent_of_the_mean_size": 3.4, "mean_absolute_difference_in_changes_between_members_as_percent_of_their_mean_size": 3.8}, "ωB97M-V in C-PCM against ωB97M-V": {"on_each_member's_sign": {"agree": 3, "disagree": 0}, "on_each_pair's_order": {"agree": 3, "disagree": 0}, "mean_difference": -3.03, "mean_absolute_difference_as_percent_of_the_mean_size": 2.9, "mean_absolute_difference_in_changes_between_members_as_percent_of_their_mean_size": 2.8}}}]}